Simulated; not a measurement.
{"formula": "ThGeSe", "space_group": "I4/mmm", "property": "phonon-limited electrical resistivity", "method": {"name": "An attempt at harmonic phonons and their coupling to the electrons by linear response in r²SCAN, without spin–orbit coupling", "program": "dft", "known_error": "In our tests, several metals that have been made had an imaginary phonon in PBEsol, and of the 48 that didn't, three had one in r²SCAN."}, "structure": {"cell": {"a": 4.064, "c": 17.623}, "sites": [["Th", "4e", 0, 0, 0.1323], ["Ge", "4c", 0, 0.5, 0], ["Se", "4e", 0, 0, 0.3117]], "relaxed_in": "r²SCAN", "starting_structure": "a calculated one from the Materials Project"}, "values": {"resistivity_300K_microohm_cm": null}, "ground_state": {"method": "r²SCAN", "program": "dft", "energy_above_hull_meV_per_atom": 0, "magnetic_order": "none"}, "notes_on_the_results": {"notes": ["No value is given. In r²SCAN it has an imaginary harmonic phonon, of 8.8i meV at Γ. The crystal may distort, or be held by its atoms' own motion, or the functional may be wrong. Over the two modes of that frequency, Ge has 99% of the atoms' mean square displacement. That displacement is 100% in the plane of a and b. Of the mean square motion between Ge and its nearest neighbours (Th and Ge), 39% is along the bonds and the rest across them. Spin–orbit coupling is left out, which may matter with Th."]}, "run_times": {"this_property": ["r²SCAN single point, 2 runs (6 atoms): 8 s (64 k-points) and 16 s (576 k-points) on 4 vCPUs (Intel Xeon).", "r²SCAN relaxation (6 atoms, 243 k-points, 2 steps): 16 s on 4 vCPUs (Intel Xeon).", "r²SCAN DFPT electron–phonon coupling with its ground state, Boltzmann resistivity and Eliashberg equations, stopped early after an imaginary phonon (6 atoms, 243 k-points, 9-point q-mesh): 2.6 min on 16 vCPUs (Intel Xeon).", "Together these used 44 vCPU-minutes."]}}